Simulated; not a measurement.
{"fragment": "HCOO", "formula": "CHO2", "covered_by": "O*, 7 in the cell, or 6.2 a nm²", "face": "Mo(110)", "about": "Part of a network of reactions for the thermal atomic layer deposition of Mo on itself. The slab was cut from the crystal at rev-vdW-DF2's lattice (a = 3.149 Å), and is 6.7 Å thick, with its lowest 50% of atoms held. In rev-vdW-DF2's tests of this slab with Cl, CO and an adatom, a finer k-mesh than the energies' moved an energy of adsorption by up to 0.03 eV (1.5%), a wider cell (where the site was the same) by 0.02 eV (0.8%), and more held layers by 0.02 eV (0.9%), where the percentages are of those energies' mean size. ", "method": "Plane-wave PAW DFT in our DFT code. rev-vdW-DF2 made the structures and vibrations, from starts that learned potentials proposed, and r²SCAN+rVV10, optB88-vdW and RPBE are single points on those structures. optB88-vdW is close kin to rev-vdW-DF2, so their agreement shows little. RPBE has no dispersion, so it binds large fragments too weakly, to the slab and to each other. A star marks what is adsorbed. Energies are electronic, with no zero-point energy unless they say so. PET-MAD ran with D3 dispersion. The slab is Mo64, with its lowest 32 atoms held, in a cell of 1.12 nm² by 22.5 Å, with a dipole correction. Its k-mesh is 2×2 shifted for structures and 3×3 for energies, which are extrapolated from a Gaussian smearing of 0.2 eV. Each energy had a search for lower electronic states. rev-vdW-DF2's also tested for a magnet, and the other methods have spin only where it found one. In a bond or a structure the slab's atoms are marked (s) and the layer's (l), and z is from the slab's highest atom under the layer alone. Atoms count as bonded within 1.22 times the sum of their covalent radii plus 0.1 Å, and hollows of different stacking aren't told apart. Wavenumbers are with the slab held still, so by the reduced mass the stretch of a bond to one of its atoms is too low, by up to about half where that atom is much the lighter. The layer is held still too, so the stretch of a heavy atom's bond to one of its light atoms can be several times too low. The layer's copies are spectators, and whatever the equation names is added to them. Every structure has that same count, which stay whole on the slab but are arranged anew, and its energy is taken against the layer alone, as its own search arranged it, which needn't be the lowest way. What is added can squeeze the spectators into the rest of a small cell, which can cost more than on a wide face at this coverage. Only a metal atom that is added, bare or in a complex, may bond to spectators, and not if one of its ligands is their like. Any other bond to one counts as another species, and so as another step. Whether such a layer would form, or last at a process's temperature, isn't tested here.", "the_layer_alone_in_rev-vdW-DF2": {"copies_by_their_bonds": {"O to 3 Mo": 7}}, "known_errors": ["Against 9 binding energies of H, O and small molecules on Ru, Rh and Ir, derived from measurements, the mean absolute error was 0.33 eV (29% of the mean size) in rev-vdW-DF2, 0.49 (43%) in r²SCAN+rVV10, 0.33 (29%) in optB88-vdW and 0.29 (25%) in RPBE. In rev-vdW-DF2, all of them were too strong. RPBE's error is mostly that of NH₃ and two alkanes, which it binds too weakly or not at all. In rev-vdW-DF2, 7 differences between them of over 0.2 eV (0.61 on average) were 25% off, and 100% had the right sign. So rev-vdW-DF2 missed our pass mark (0.2 eV and 25%, with differences under 50% off and 85% right in sign). Trends between faces are barely tested. No measured case had a halogen, a precursor or a large ligand, or was on Mo or a compound.", "That check is of clean faces. Among spectators only two values were checked, water's binding among O on Ru and CO's barrier to burning among O on Rh (with 0.44 of a layer, against the measured 0.5), and the mean absolute error was 0.18 eV (20% of the mean size) in rev-vdW-DF2, 0.33 (37%) in r²SCAN+rVV10, 0.18 (21%) in optB88-vdW and 0.27 (30%) in RPBE. These are too few for a pass.", "A lower arrangement may exist. A fragment that is no step's reactant has seldom had such a start.", "Of 161 random states and tops on covered faces, a search twice as long from another seed found one lower by over 0.1 eV for 29 (18%), by 1.12 eV at most, and only a higher one for 25. It found one for 1 of the 2 that had none.", "In 14 random cases with no spin in the narrower cells, VASP's r²SCAN+rVV10 gave the saddles' heights over their two ends within 0.008 eV of this program's on average (1.0% of their mean size), and 0.04 eV at worst."], "search": "The learned potential PET-MAD relaxed 72 starts, and then 32 changes to the lowest. Another learned potential relaxed the lowest again. DFT relaxed 5 of the proposed structures.", "reaction": "2 H2O(g) + CH4(g) → HCOO* + 3.5 H2(g)", "its_energy_eV": {"covered": {"rev-vdW-DF2": 0.2, "r²SCAN+rVV10": 0.25, "optB88-vdW": 0.04, "RPBE": 1.25, "range": "1.21 eV, 278% of their mean size (0.21 eV without RPBE)", "signs": "agree"}, "clean": {"rev-vdW-DF2": -0.16, "r²SCAN+rVV10": -0.11, "optB88-vdW": -0.26, "RPBE": 0.98}}, "rise_from_the_clean_face_eV": {"rev-vdW-DF2": 0.35, "r²SCAN+rVV10": 0.36, "optB88-vdW": 0.3, "RPBE": 0.27, "range": "0.09 eV, 28% of their mean size (0.06 eV without RPBE)", "signs": "agree"}, "in_rev-vdW-DF2": {"bonded": "O to 1 Mo; O to 2 Mo", "bonded_on_the_clean_face": "O to 2 Mo (×2); C to 2 Mo", "bonds_to_the_slab_Å": {"O1–Mo(s)": [2.16], "O4–Mo(s)": [2.18, 2.41]}, "own_bonds_Å": {"O1–C2": 1.25, "C2–H3": 1.1, "C2–O4": 1.3}, "bader_charge_e": -0.67, "bader_charges_e": {"O1": -1.16, "C2": 1.56, "H3": 0.1, "O4": -1.17}, "work_function_eV": {"the_layer_alone": 5.21, "with_it": 4.88}, "wavenumbers_cm-1": "110 145 174 275 302 312 726 958 1224 1325 1485 2996", "to_the_nearest_spectators_Å": ["C2–O(l) 2.97", "C2–O(l) 3.12", "O4–O(l) 3.76"], "structure_Å": "O1 0.00 0.00 2.07; C2 0.14 1.15 2.54; H3 0.32 1.27 3.62; O4 0.12 2.24 1.83; Mo(s) -0.08 -0.41 -0.05; Mo(s) -1.11 2.38 0.03; Mo(s) 1.58 2.35 -0.08; O(l) -2.47 1.28 1.13; O(l) 2.92 1.34 1.13; O(l) -0.51 5.87 1.11"}, "run_times": ["a search for a fragment's layers with the learned potential PET-MAD (89 atoms): 1,288 s on 16 vCPUs (AMD EPYC).", "anneals by molecular dynamics, and relaxations with a learned potential, and not DFT (71 atoms): 128 s on one shared H100.", "relaxations with a learned potential, and not DFT, 2 runs (71 to 75 atoms): 1 s each on one shared H100.", "rev-vdW-DF2 relaxation of a slab in our DFT code, 10 runs (71 to 75 atoms): 40 to 243 s each on 16 vCPUs (AMD EPYC, Intel Xeon).", "rev-vdW-DF2 single point on a slab in our DFT code, with a search for lower electronic states, 3 runs (71 to 75 atoms): 17 to 273 s each on 16 vCPUs (AMD EPYC).", "a search for a fragment's poses with the learned potential PET-MAD (68 atoms): 319 s on 16 vCPUs (AMD EPYC).", "a search for a fragment's poses among spectators with the learned potential PET-MAD (75 atoms): 203 s on 16 vCPUs (AMD EPYC).", "r²SCAN+rVV10 single point on a slab in our DFT code, with a search for lower electronic states, 2 runs (71 to 75 atoms): 104 to 180 s each on 16 vCPUs (AMD EPYC).", "optB88-vdW single point on a slab in our DFT code, with a search for lower electronic states, 2 runs (71 to 75 atoms): 49 to 69 s each on 16 vCPUs (AMD EPYC).", "RPBE single point on a slab in our DFT code, with a search for lower electronic states, 2 runs (71 to 75 atoms): 34 to 128 s each on 16 vCPUs (AMD EPYC, Intel Xeon).", "rev-vdW-DF2 force constants of an adsorbate by finite differences in our DFT code (75 atoms): 2,007 s on 16 vCPUs (Intel Xeon)."]}